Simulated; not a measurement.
{"formula": "Ba2MgAs2", "space_group": "P2_1/c", "property": "relaxed structure and formation energy", "method": {"name": "r²SCAN+rVV10", "program": "dft"}, "notes": ["A learned potential took the relaxation's first steps, and DFT finished it. No distortion of lower symmetry was looked for, except any that an order of spins or orbitals brings, so the crystal may be unstable against one.", "The hull is built from a list of measured and predicted phases of these elements, in the same method. Most of those were relaxed by a learned potential and then loosely by DFT, which in a few left the potential's cell as it was.", "A label such as Ba1 counts that element's sites, in the structure's order.", "The formation energy is relative to bcc Ba, hcp Mg and grey As.", "The gap in r²SCAN+rVV10 is typically 20 to 30% too narrow, by our tests."], "values": {"formation_energy_eV_per_atom": -1.276, "energy_above_hull_meV_per_atom": 0, "cohesive_energy_eV_per_atom": 3.75, "band_gap_eV": 1.71, "gap_is_direct": false, "least_direct_gap_eV": 1.76, "density_g_per_cm3": 4.7, "volume_Å3_per_atom": 31.74, "magnetic_order": "none", "dimensions_of_bonding": 3, "is_polar": false, "nearest_neighbours_Å": {"Mg–As": 2.68, "Ba–As": 3.26}, "neighbours": {"Ba1": "5 As at 3.26 to 3.38 Å [BaAs₅ square pyramid]", "Ba2": "5 As at 3.28 to 3.61 Å", "Mg": "4 As at 2.68 to 2.73 Å [MgAs₄ tetrahedron, angles 104 to 112°]", "As1": "1 Mg at 2.68 Å and 6 Ba at 3.26 to 3.39 Å", "As2": "3 Mg (1 at 2.69, 1 at 2.71 and 1 at 2.73 Å) and 4 Ba at 3.32 to 3.61 Å"}, "shortest_distances_of_other_pairs_Å": {"Mg–Mg": 3.36, "Ba–Mg": 3.66, "Ba–Ba": 3.97}, "lowest_mixture_of_other_formulas": [{"formula": "Ba3As2", "space_group": "I-42d", "share_of_atoms": 0.5, "formation_energy_eV_per_atom": -1.353, "structure_is_by_analogy": true}, {"formula": "BaMg2As2", "space_group": "P-3m1", "share_of_atoms": 0.5, "formation_energy_eV_per_atom": -1.154, "structure_is_from": "the Materials Project"}], "energy_above_that_mixture_meV_per_atom": -22}, "structure": {"cell": {"a": 9.72, "b": 8.106, "c": 8.154, "beta": 98.88}, "sites": [["Ba", "4e", 0.0799, 0.2256, 0.029], ["Ba", "4e", 0.33, 0.6469, 0.9457], ["Mg", "4e", 0.3822, 0.0831, 0.8501], ["As", "4e", 0.1364, 0.5621, 0.2472], ["As", "4e", 0.4132, 0.1361, 0.1839]], "relaxed_in": "r²SCAN+rVV10", "before_relaxation": {"source": "a calculated one from the Alexandria database", "space_group": "P2_1/c", "cell": {"a": 9.835, "b": 8.242, "c": 8.226, "beta": 98.51}, "sites": [["Ba", "4e", 0.0807, 0.2274, 0.0293], ["Ba", "4e", 0.3321, 0.6518, 0.9464], ["Mg", "4e", 0.3823, 0.0835, 0.8498], ["As", "4e", 0.1369, 0.5616, 0.2478], ["As", "4e", 0.4118, 0.1333, 0.1861]]}}, "notes_on_the_results": {"notes": ["Through its 5 As, Ba1 shares edges with 5 Ba and 2 Mg, and corners with 13 Ba (Ba–As–Ba 81 to 155°) and 3 Mg. Through its 5 As, Ba2 shares edges with 4 Ba and 4 Mg, and corners with 11 Ba (Ba–As–Ba 81 to 155°) and 3 Mg. Through its 4 As, Mg shares edges with 6 Ba and 1 Mg, and corners with 6 Ba and 4 Mg (Mg–As–Mg 129 to 138°).", "Another structure of this formula, one built by analogy with a form of Ba₂ZnAs₂, in space group Ibam, lies 1 meV per atom above the crystal, which counts as a tie, and has nearly the same volume.", "No moments survive from a start with parallel spins.", "The band gap is indirect, from a point near k = (0.09, 0, −0.31) to Γ. At their nearest, the two edges' k-points lie 0.24 Å⁻¹ apart. The least direct gap lies at Γ. Here k is in the reciprocal axes of the conventional cell."], "on_the_method": {"known_error": "On compounds with a large volume per atom in our tests, it missed measured formation enthalpies by 0.06 eV per atom and volumes by 1.7% on average. Its competing phases and elements may have used any of our builds. Put on one zero, their energies agreed within 0.13 meV per atom in nine of ten, but about one magnetic run in fifty ended in another state."}}, "run_times": {"relaxation_and_ground_state": ["The learned potential PET-MAD, first guess at the structure, which DFT may not use (20 atoms): 11 s on 4 vCPUs (Intel Xeon).", "r²SCAN+rVV10 single point, 2 runs (20 atoms): 11 s (18 k-points, spin-polarised) and 14 s (60 k-points) on 16 vCPUs (AMD EPYC).", "r²SCAN+rVV10 relaxation (20 atoms, 18 k-points, 5 steps): 11 s on 16 vCPUs (AMD EPYC).", "r²SCAN+rVV10 single point with band energies, 3 runs (20 atoms, 18 k-points): from 17 s (bands at 57 k-points) to 25 s (bands at 69 k-points) on 16 vCPUs (AMD EPYC), summing to 59 s.", "Together these used 26 vCPU-minutes."]}}